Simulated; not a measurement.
{"formula": "Fe2AuAl", "space_group": "P4mm", "property": "Bader charges", "method": {"name": "r²SCAN, with Bader's analysis of the density", "program": "our DFT code", "known_error": "In our tests on over 100 crystals, our DFT code's and VASP's mean charges of an element differed by 0.01 e in the median, and by about 0.3 e at most, in perchlorates, where our DFT code's match a calculation with all the electrons."}, "notes": ["Sites are numbered by element in the order of the structure's list, and are given only where an element's atoms differ by 0.05 e or more.", "A Bader charge is not an oxidation state: in a salt it's usually smaller, and in an alloy it also counts how the atoms share the space.", "Our own script averages the atoms' charges, and gives any maximum of the density on a bond between two like atoms of a non-metal or metalloid to those atoms.", "Electrons between the atoms, as in an electride, count as an atom's unless the density has a maximum there.", "The values leave out spin–orbit coupling.", "The remaining notes are on the crystal's structure and ground state.", "r²SCAN puts the magnetic metals Cr, Fe and Co too low in energy beside many of their compounds, so one that has been made can seem unstable, most of all where that element is among its competing phases.", "r²SCAN can give a metal moments that are too large, or that the real one lacks, and can choose the wrong order."], "caution": "The crystal's structure or ground state is in some doubt; see the notes after the results.", "structure": {"cell": {"a": 3.046, "c": 5.928}, "sites": [["Fe", "1a", 0, 0, 0], ["Fe", "1b", 0.5, 0.5, 0.2035], ["Au", "1a", 0, 0, 0.4906], ["Al", "1b", 0.5, 0.5, 0.7642]], "relaxed_in": "r²SCAN", "starting_structure": "a calculated one from the Alexandria database"}, "values": {"mean_charges_e": {"Fe": -0.13, "Au": -1.36, "Al": 1.61}, "charges_of_unlike_sites_e": {"Fe1": -0.54, "Fe2": 0.29}, "mean_basin_volumes_Å3": {"Fe": 13.0, "Au": 21.9, "Al": 7.2}}, "ground_state": {"method": "r²SCAN", "program": "our DFT code", "energy_above_hull_meV_per_atom": 75, "magnetic_order": "ferromagnetic", "kind_of_order_is_decided_in_this_method": false}, "notes_on_the_results": {"notes": ["The remaining notes are on the crystal's structure and ground state.", "The magnetic order is undecided, since the lowest states are too close to rank with confidence."]}, "run_times": {"this_property": ["Our DFT code, r²SCAN single point with Bader charges (4 atoms, 3,872 k-points, spin-polarised): 3.2 min on 4 vCPUs (Intel Xeon)."]}}